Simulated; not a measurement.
{"formula": "NaZnAsS3", "space_group": "P2_1/m", "property": "effective masses", "method": {"name": "r²SCAN+rVV10 without spin–orbit coupling or phonons, as the bare bands' conductivity masses, averaged over each edge's carriers at 300 K", "program": "The DFT code and BoltzTraP2 26.3.1", "known_error": "In our tests against HSE06 with spin–orbit coupling, r²SCAN's mean masses were 8% off for the electrons of 12 semiconductors and 13% off for the holes of nine, which were mostly too light."}, "notes": ["A carrier's mass is the harmonic mean over directions.", "The distance to the next band is the least at one k-point, among the states within 0.1 eV of the edge.", "Coordinates of k are in the reciprocal axes of the conventional cell.", "The remaining notes are on the crystal's structure and ground state.", "The gap in r²SCAN+rVV10 is typically 20 to 30% too narrow, by our tests."], "caution": "The crystal's structure or ground state is in some doubt; see the notes after the results.", "structure": {"cell": {"a": 7.082, "b": 3.738, "c": 9.897, "beta": 103.09}, "sites": [["Na", "2e", 0.1248, 0.25, 0.1735], ["Zn", "2e", 0.8508, 0.25, 0.416], ["As", "2e", 0.4263, 0.25, 0.8393], ["S", "2e", 0.521, 0.25, 0.3145], ["S", "2e", 0.7167, 0.25, 0.9862], ["S", "2e", 0.9919, 0.25, 0.6546]], "relaxed_in": "r²SCAN+rVV10", "starting_structure": "a calculated one from the Alexandria database"}, "values": {"electron_mass_mₑ": 0.43, "electron_masses_by_direction_mₑ": {"along b": 0.17, "at 3° from c": 1.2, "at 3° from the normal to the bc plane": 6.0}, "electron_density_of_states_mass_mₑ": 0.87, "effective_density_of_conduction_states_at_300_K_per_cm3": 2e+19, "conduction_bottom_at": "zone-boundary point k = (0, 0, 0.5)", "distance_to_the_next_conduction_band_eV": 0.79, "hole_mass_mₑ": 1.1, "hole_masses_by_direction_mₑ": {"along b": 0.48, "at 6° from the normal to the ab plane": 1.5, "at 6° from a": 10}, "hole_density_of_states_mass_mₑ": 2.9, "effective_density_of_valence_states_at_300_K_per_cm3": 1.3e+20, "valence_top_at": "near k = (0, 0.12, 0.5)", "distance_to_the_next_valence_band_eV": 0.17}, "ground_state": {"method": "r²SCAN+rVV10", "program": "dft", "energy_above_hull_meV_per_atom": 103, "magnetic_order": "none"}, "notes_on_the_results": {"notes": ["The remaining notes are on the crystal's structure and ground state.", "The crystal's relaxation moved far from the starting structure.", "The crystal's strongest bonds, judged by their lengths, formed layers before its relaxation, and now form a three-dimensional network."]}, "run_times": {"this_property": ["r²SCAN+rVV10 single point with band energies, 6 runs (12 atoms, 36 k-points): from 7 s (bands at 59 k-points) to 25 s (bands at 320 k-points) on 16 vCPUs (Intel Xeon), summing to 83 s.", "r²SCAN+rVV10 single point with band energies (12 atoms, 36 k-points, bands at 1 k-point): 11 s on 4 vCPUs (Intel Xeon).", "BoltzTraP2, band interpolation and Boltzmann transport (12 atoms, 3 bands, 757 irreducible k-points): 25 s on 4 vCPUs (AMD EPYC).", "Together these used 25 vCPU-minutes."]}}